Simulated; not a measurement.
{"formula": "Ba3Lu4O9", "space_group": "R32", "property": "point defect", "of": {"defect": "Cl on O's site", "site_is_one_of": [["O", "9d", 0.5498, 0, 0], ["O", "18f", 0.0121, 0.4611, 0.4436]]}, "method": {"name": "r²SCAN supercell at one k-point, searched from several starting structures in PBEsol, corrected for its size, and set against HSE06's band edges", "program": "VASP 6.6.1, with our DFT code for the band edges and the permittivity, and pydefect 0.10.1 for the correction", "known_error": "Twenty donors' levels were 0.15 eV from measured ones on average, but the seven deeper than 0.1 eV were 0.4 off and the worst 1.4; formation energies were 0.5 eV off for Schottky and Frenkel pairs, nearly all in halides, and a like calculation of neutral oxygen vacancies was 0.8 eV off."}, "notes": ["Charges from +1 to −1 were calculated, in a supercell of 64 atoms whose images lie 10.8 Å apart. There, at one mean-value k-point, away from Γ, VASP relaxed nine defect structures with PBEsol, and then, with r²SCAN, the best at each charge that the defect held. A relaxation stops, often at its first step in the second functional, once it is predicted to gain under 4 meV more in the first or 8 meV in the second, and that gain is counted. One that runs out of steps may have up to 50 meV left. The size correction (after Kumagai and Oba) uses a static permittivity of 21 to 58 by axis.", "Only the nearest neighbours are listed, so longer bonds may be left out.", "The remaining notes are on the crystal's structure and ground state.", "The gap in r²SCAN is typically 20 to 30% too narrow, by our tests."], "caution": "Some of these results are doubtful; see the notes after them.", "structure": {"cell": {"a": 5.999, "c": 24.889}, "sites": [["Ba", "3a", 0, 0, 0], ["Ba", "6c", 0, 0, 0.4183], ["Lu", "6c", 0, 0, 0.157], ["Lu", "6c", 0, 0, 0.2819], ["O", "9d", 0.5498, 0, 0], ["O", "18f", 0.0121, 0.4611, 0.4436]], "relaxed_in": "r²SCAN", "starting_structure": "a calculated one from the Open Quantum Materials Database"}, "values": {"stable_charges": null, "transition_levels": null, "formation_energy_with_fermi_level_at_valence_band_top_eV": null, "formation_energy_with_fermi_level_in_mid_gap_eV": null}, "ground_state": {"method": "r²SCAN", "program": "our DFT code", "energy_above_hull_meV_per_atom": 8, "magnetic_order": "none"}, "notes_on_the_results": {"notes": ["The band edges are HSE06's, by our DFT code, 4.7 eV apart. Aligned by the mean electrostatic potential, HSE06's valence-band top lies 0.97 eV below r²SCAN's, and its conduction-band bottom 0.16 eV above r²SCAN's, whose gap is 3.57 eV with the supercell's settings. Unless it is said below, a deep level stays put while those edges move, so its depth changes by that edge's shift.", "The defect's levels aren't settled, since at a charge of 0 the whole cell rearranged. Started from the same rearrangement, the perfect supercell falls by 0.51 eV in PBEsol, so at the search's rough settings the crystal itself isn't stable.", "The study goes on without counting those runs of the defect, so none of the numbers below is settled. That leaves no calculated state at a charge of 0, though one there may be stable. It may lie far lower, so any formation energy below may be far too high, and any charge beyond those that were calculated is a guess. As the Fermi level rises through the gap, the defect's charge goes from +1 to 0. (+1/0) isn't settled: at a charge of 0, a state that holds its electron may be missing. It isn't known whether the defect can turn negative.", "At a charge of +1, it has 2 Lu at 2.53 Å and 3 Ba at 2.91 to 3.00 Å, where O had 2 Lu at 2.17 Å and 3 Ba at 2.70 to 2.75 Å.", "Formation energy, not settled: 1.42 eV with the Fermi level in mid-gap (−0.93 eV at the valence-band top and 3.76 eV or less at the conduction-band bottom), under the conditions of growth that favour the defect most, with chemical potentials, counted from the elements at 0 K, of −4.85 eV for Cl and −5.58 eV for O, in equilibrium with elemental Ba, solid BaLu₂O₄ from the Materials Project and solid Ba₂LuO₃Cl (structure by analogy). Where the energy is below zero, the defect would form until it had moved the Fermi level.", "At a charge of 0 at least one starting structure didn't settle, or rearranged the whole cell, and is left out. It didn't settle on every site, so a lower one may have been missed. At a charge of −1 the extra electrons spread widely from each of the search's usual starting structures that settled in PBEsol, whose conduction band lies too low. So four distorted starting structures were relaxed again at a k-point where that band lies 0.05 eV higher. None gave a settled structure with those electrons localised in the gap. A DX centre isn't ruled out.", "These further numbers aren't settled. With a calculated band mass of 0.6 free-electron masses, a hydrogen-like model would bind the electron at a charge of 0 by under 0.01 eV.", "The remaining notes are on the crystal's structure and ground state.", "The crystal lies 8 meV per atom above another structure of this formula, one from the Materials Project in space group R3."]}, "run_times": {"this_property": ["Our DFT code, r²SCAN single point (16 atoms, 49 k-points): 8 s on 4 vCPUs (AMD EPYC).", "Our DFT code, HSE06 single point with band energies (16 atoms, 25 k-points, bands at 4 k-points): 2.3 min on 16 vCPUs (Intel Xeon).", "Our DFT code, r²SCAN single point with band energies (16 atoms, 108 k-points, bands at 4 k-points): 12 s on 4 vCPUs (AMD EPYC).", "Our DFT code, r²SCAN DFPT Γ-point phonons, permittivity and Born charges with their ground state (16 atoms, 49 k-points, further k-points of its own for the field's response): 56 s on 16 vCPUs (AMD EPYC).", "pydefect, finite-size charge corrections, 11 runs: 1 to 3 s each on 4 vCPUs (AMD EPYC), summing to 30 s.", "Its runs, timed or not, include those on the perfect crystal, and any on an element, but not those behind its hull of competing phases."]}}